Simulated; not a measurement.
{"formula": "RbNa2CrO4", "space_group": "I-42m", "property": "relaxed structure and formation energy", "method": {"name": "r²SCAN+U (U = 1 eV on Cr)", "program": "dft", "known_error": "On oxides and halides with a U in our tests, it missed measured formation enthalpies by 0.03 eV per atom and volumes by 1% on average. Its competing phases and elements may have used any of our builds. Put on one zero, their energies agreed within 0.13 meV per atom in nine of ten, but about one magnetic run in fifty ended in another state."}, "notes": ["A learned potential took the relaxation's first steps, and DFT finished it. No distortion of lower symmetry was looked for, except any that an order of spins or orbitals brings, so the crystal may be unstable against one.", "The hull is built from a list of measured and predicted phases of these elements, in the same method. Most of those were relaxed by a learned potential and then loosely by DFT, which in a few left the potential's cell as it was.", "The energies of the metals with a U, and of O₂, F₂ and Cl₂, each have a shift that is fitted to measured formation enthalpies.", "The formation energy is relative to bcc Rb, bcc Na, Cr's fitted energy and O₂'s fitted energy.", "Our list of phases has no other structure of this formula, so none was compared.", "Its gap is called direct or indirect in the zone of the magnetic cell, which is twice as large as the crystal's primitive cell and folds its bands.", "r²SCAN+U can choose the wrong magnetic order, or give one to a crystal that really has none."], "caution": "Some of these results are doubtful; see the notes after them.", "structure": {"cell": {"a": 5.781, "c": 7.431}, "sites": [["Rb", "2a", 0, 0, 0], ["Na", "4d", 0, 0.5, 0.25], ["Cr", "2b", 0, 0, 0.5], ["O", "8i", 0.1685, 0.1685, 0.3647]], "relaxed_in": "r²SCAN+U (U = 1 eV on Cr)", "before_relaxation": {"source": "a calculated one, made by putting other elements into a structure from the Materials Project or the Crystallography Open Database and relaxing it with the learned potential PET-OMat", "space_group": "I-42m", "cell": {"a": 5.862, "c": 7.617}, "sites": [["Rb", "2a", 0, 0, 0], ["Na", "4d", 0, 0.5, 0.25], ["Cr", "2b", 0, 0, 0.5], ["O", "8i", 0.171, 0.171, 0.3697]]}}, "values": {"formation_energy_eV_per_atom": -1.975, "energy_above_hull_meV_per_atom": 6, "band_gap_eV": 0.65, "gap_is_direct": false, "least_direct_gap_eV": 0.77, "density_g_per_cm3": 3.31, "volume_Å3_per_atom": 15.52, "magnetic_order": "antiferromagnetic", "kind_of_order_is_decided_in_this_method": true, "net_moment_μB_per_formula_unit": 0.0, "dimensions_of_bonding": 3, "is_polar": false, "nearest_neighbours_Å": {"Cr–O": 1.71, "Na–O": 2.31, "Rb–O": 2.89}, "neighbours": {"Rb": "8 O (4 at 2.89 and 4 at 3.04 Å) [distorted RbO₈ triangular dodecahedron]", "Na": "4 O at 2.31 Å [NaO₄, with angles of 98 and 137°]", "Cr": "4 O at 1.71 Å [CrO₄ tetrahedron]", "O": "1 Cr at 1.71 Å, 2 Na at 2.31 Å and 2 Rb at 2.89 and 3.04 Å"}, "shortest_distances_of_other_pairs_Å": {"Rb–Na": 3.44, "Na–Cr": 3.44, "Rb–Cr": 3.72, "Na–Na": 3.72}, "lowest_mixture_of_other_formulas": [{"formula": "Na4CrO4", "space_group": "P-1", "share_of_atoms": 0.562, "formation_energy_eV_per_atom": -1.9, "structure_is_from": "the Materials Project"}, {"formula": "Rb2CrO4", "space_group": "Pnma", "share_of_atoms": 0.438, "formation_energy_eV_per_atom": -2.085, "structure_is_from": "the Materials Project"}], "energy_above_that_mixture_meV_per_atom": 6}, "notes_on_the_results": {"notes": ["Through its 4 O, Na shares corners with 4 Na (Na–O–Na 124°) and 4 Cr. Through its 4 O, Cr shares corners with 8 Na. That count leaves out Rb.", "The relaxed crystal is itself among the listed phases, one from Alexandria.", "Occupations of the d shells' natural orbitals, out of 1 for each spin, with U = 1 eV on Cr: Cr, majority 0.96, 0.43 × 2, 0.42, 0.38 and minority 0.38 × 2, 0.36, 0.34, 0.26.", "The electrons with a U may settle in several states, and this is the lowest that a search found in this cell.", "In our tests on oxides of tetravalent or pentavalent Cr, so narrow a gap in r²SCAN with a U was typically a quarter of HSE06's. So it may be several times too narrow, though the only one that we could set against measurement was too wide."]}, "run_times": {"relaxation_and_ground_state": ["r²SCAN+U single point, 17 runs: from 4 s (8 atoms, 5×5×5 k-mesh, light settings) to 36 s (16 atoms, 64 k-points, spin-polarised, light settings) on 4 vCPUs, summing to 4.6 min.", "r²SCAN+U search for the lowest filling of the orbitals, 2 runs (spin-polarised, light settings): 6 s (16 atoms, 18 k-points) and 11 s (8 atoms, 3×3×3 k-mesh) on 4 vCPUs.", "r²SCAN+U relaxation (8 atoms, 144 k-points, spin-polarised, 6 steps): 17 s on 4 vCPUs (Intel Xeon 6975P-C).", "r²SCAN+U single point with band energies (16 atoms, 150 k-points, bands at 94 k-points, spin-polarised): 29 s on 16 vCPUs (Intel Xeon).", "r²SCAN+U single point with band energies, 2 runs (16 atoms, 150 k-points, spin-polarised): 25 s (bands at 30 k-points) and 31 s (bands at 45 k-points) on 4 vCPUs (AMD EPYC).", "Together these used 32 vCPU-minutes."]}}